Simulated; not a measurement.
{"formula": "SrMgF4", "space_group": "Cmc2_1", "property": "phonon spectrum", "method": {"name": "harmonic phonons by finite displacements in r²SCAN", "program": "Our DFT code for the forces and phonopy 4.13 for the interpolation, with our own scripts for the force constants and sums", "known_error": "In our tests of r²SCAN, 11 of 136 crystals with a measured structure had an imaginary mode, and in 7 crystals whose lowest mode was at 20i to 73i cm⁻¹, VASP's lay within 9 cm⁻¹ of it."}, "notes": ["The force constants are from frozen waves at 6 distinct wavevectors, on a superlattice that is at least 7 Å across.", "The LO–TO splitting is from Born charges and ε∞ found by perturbation theory in our DFT code with r²SCAN.", "The optical frequencies at Γ are without the shift of the longitudinal modes.", "The zone's boundary is listed only where a wave doubles the cell.", "The dispersion's lines are in the reciprocal axes of the conventional cell, and run from Γ up to the wave that doubles the primitive cell. A point with * is interpolated, which is least sure for the lowest branches, and can make a real mode imaginary. At ζ = 0 the longitudinal modes have their shift for that direction. On a superlattice under 10 Å across, a low mode with * can be off by half or more, as one was in our test of HfVGe. Here the interpolation may well make the lowest modes too soft.", "A negative frequency is an imaginary one.", "Wavevectors q are in the reciprocal axes of the conventional cell. After ≡ comes the shortest equivalent one.", "The remaining notes are on the crystal's structure and ground state.", "The gap of a halide in r²SCAN is typically 25 to 35% too narrow, by our tests."], "caution": "Some of these results are doubtful; see the notes after them.", "structure": {"cell": {"a": 3.942, "b": 14.403, "c": 5.61}, "sites": [["Sr", "4a", 0, 0.1578, 0], ["Mg", "4a", 0, 0.4156, 0.0532], ["F", "4a", 0, 0.0844, 0.5743], ["F", "4a", 0, 0.2984, 0.2457], ["F", "4a", 0, 0.3384, 0.7684], ["F", "4a", 0, 0.4659, 0.3888]], "relaxed_in": "r²SCAN", "starting_structure": "a measured one from the Crystallography Open Database"}, "values": {"has_imaginary_modes": true, "most_imaginary_frequency_cm-1": -17, "most_imaginary_at": "q = (1/2, 1/2, 1/2)", "highest_frequency_cm-1": 575, "optical_frequencies_at_gamma_cm-1": [61, 93, 103, 121, 128, 135, 172, 178, 192, 192, 196, 202, 225, 225, 229, 235, 265, 283, 290, 299, 301, 317, 321, 345, 354, 374, 413, 454, 476, 501, 501, 503, 518], "highest_longitudinal_frequency_at_gamma_cm-1": 575, "frequencies_at_zone_boundary_cm-1": {"q = (1/2, 1/2, 1/2)": [-17, -17, 90, 90, 122, 122, 136, 136, 163, 163, 182, 182, 220, 220, 236, 236, 247, 247, 270, 270, 299, 299, 316, 316, 337, 337, 375, 375, 432, 432, 447, 447, 464, 464, 520, 520], "q = (1/2, 1/2, 0)": [33, 51, 73, 99, 111, 127, 136, 145, 160, 166, 178, 186, 194, 222, 232, 240, 249, 256, 284, 285, 290, 304, 307, 316, 333, 335, 347, 381, 420, 439, 440, 450, 469, 484, 504, 525], "q = (1, 0, 0) ≡ (0, 1, 0)": [51, 61, 71, 72, 95, 98, 126, 129, 140, 166, 180, 181, 191, 196, 206, 228, 230, 240, 254, 266, 269, 284, 290, 308, 324, 340, 354, 358, 387, 424, 453, 479, 501, 503, 512, 572], "q = (0, 0, 1/2)": [66, 66, 97, 97, 97, 97, 122, 122, 138, 138, 171, 171, 205, 205, 218, 218, 240, 240, 260, 260, 265, 265, 300, 300, 327, 327, 363, 363, 405, 405, 485, 485, 502, 502, 533, 533], "q = (1, 0, 1/2) ≡ (0, 1, 1/2)": [71, 71, 88, 88, 97, 97, 132, 132, 136, 136, 179, 179, 199, 199, 225, 225, 248, 248, 255, 255, 275, 275, 302, 302, 311, 311, 356, 356, 407, 407, 483, 483, 502, 502, 534, 534]}, "dispersion_cm-1": {"(ζ, 0, 0)": {"ζ = 0": [0, 0, 0, 61, 93, 103, 121, 128, 153, 172, 178, 192, 192, 196, 202, 225, 225, 235, 239, 265, 283, 299, 301, 317, 321, 345, 354, 374, 380, 413, 454, 476, 501, 501, 518, 575], "ζ = 1/2*": [37, 50, 74, 99, 108, 128, 129, 158, 161, 166, 168, 191, 195, 219, 230, 232, 256, 269, 269, 289, 292, 302, 308, 315, 333, 335, 346, 380, 426, 431, 441, 455, 466, 484, 504, 525], "ζ = 1": [51, 61, 71, 72, 95, 98, 126, 129, 140, 166, 180, 181, 191, 196, 206, 228, 230, 240, 254, 266, 269, 284, 290, 308, 324, 340, 354, 358, 387, 424, 453, 479, 501, 503, 512, 572]}, "(0, ζ, 0)": {"ζ = 0": [0, 0, 0, 93, 97, 103, 128, 135, 144, 172, 192, 192, 196, 200, 202, 225, 226, 229, 235, 265, 283, 290, 301, 305, 321, 325, 345, 354, 393, 446, 458, 476, 501, 501, 503, 574], "ζ = 1/2*": [31, 34, 55, 87, 92, 98, 129, 138, 138, 173, 180, 190, 192, 199, 204, 223, 230, 235, 242, 265, 280, 284, 296, 306, 324, 334, 349, 355, 390, 435, 455, 478, 501, 503, 507, 573], "ζ = 1": [51, 61, 71, 72, 95, 98, 126, 129, 140, 166, 180, 181, 191, 196, 206, 228, 230, 240, 254, 266, 269, 284, 290, 308, 324, 340, 354, 358, 387, 424, 453, 479, 501, 503, 512, 572]}, "(0, 0, ζ)": {"ζ = 0": [0, 0, 0, 61, 97, 103, 121, 135, 138, 176, 178, 192, 196, 202, 223, 225, 229, 235, 235, 268, 283, 290, 299, 301, 317, 321, 350, 374, 402, 413, 454, 494, 501, 503, 518, 563], "ζ = 1/4*": [36, 56, 72, 77, 88, 103, 117, 131, 133, 170, 171, 180, 198, 209, 218, 226, 231, 231, 246, 266, 274, 289, 296, 301, 321, 325, 357, 366, 404, 405, 477, 488, 501, 503, 516, 555], "ζ = 1/2": [66, 66, 97, 97, 97, 97, 122, 122, 138, 138, 171, 171, 205, 205, 218, 218, 240, 240, 260, 260, 265, 265, 300, 300, 327, 327, 363, 363, 405, 405, 485, 485, 502, 502, 533, 533]}}, "density_of_states": {"bin_width_cm-1": 40, "percent_of_modes": [1, 5, 10, 9, 10, 10, 11, 11, 8, 4, 4, 7, 5, 5, 0], "percent_imaginary": 0.3}, "mean_frequency_cm-1": null, "zero_point_energy_meV_per_atom": null, "vibrational_entropy_J_per_K_mol_atoms": null, "isochoric_heat_capacity_J_per_K_mol_atoms": null}, "ground_state": {"method": "r²SCAN", "program": "our DFT code", "energy_above_hull_meV_per_atom": 18, "magnetic_order": "none"}, "notes_on_the_results": {"notes": ["There are imaginary modes at 1 of the 6 wavevectors that were calculated. The lowest calculated mode is 17i cm⁻¹ at q = (1/2, 1/2, 1/2). It has 50% of its kinetic energy on F and 50% on Sr. F moves furthest. So the crystal would probably distort at 0 K, unless zero-point motion prevents it. Heat can make such a structure stable, which harmonic phonons can't show. The interpolation between the waves goes down to 31i cm⁻¹, which may be its own error.", "The sums over the modes don't count as values, since they need every mode to be real. With every imaginary mode, which is 0.3% of all, taken as a real one of the same size, the sums over the zone give a mean frequency of 269 cm⁻¹, a zero-point energy of 50.0 meV per atom, and at 298 K an entropy of 24.7 and a heat capacity of 21.2 J/(K·mol of atoms)."]}, "run_times": {"this_property": ["Our DFT code, r²SCAN single point, 25 runs (12 atoms, 80 k-points): 11 to 21 s each on 4 vCPUs (AMD EPYC), summing to 6.4 min.", "Our DFT code, r²SCAN single point, 72 runs (24 atoms, 40 k-points): 8 to 16 s each on 16 vCPUs (AMD EPYC), summing to 13 min.", "Our DFT code, r²SCAN DFPT permittivity and Born charges with their ground state (12 atoms, 60 k-points, further k-points of its own for the field's response): 14 s on 4 vCPUs (AMD EPYC 9R14).", "phonopy, phonon spectrum and thermal properties from given force constants (12 atoms): 8 s on 4 vCPUs (Intel Xeon).", "phonopy, phonon density of states from given force constants (12 atoms): 4 s on 4 vCPUs (Intel Xeon).", "phonopy, phonon dispersion from given force constants (12 atoms): 1 s on 4 vCPUs (Intel Xeon).", "Together these used 3.8 vCPU-hours."]}}